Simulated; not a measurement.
{"formula": "ScMg2", "space_group": "I4_1/amd", "property": "relaxed structure and formation energy", "method": {"name": "r²SCAN", "program": "dft", "known_error": "On alloys and other crystals with few anions or none in our tests, it missed measured formation enthalpies by 0.05 eV per atom and volumes by 1.5% on average. Its competing phases and elements may have used any of our builds. Put on one zero, their energies agreed within 0.13 meV per atom in nine of ten, but about one magnetic run in fifty ended in another state."}, "notes": ["A learned potential took the relaxation's first steps, and DFT finished it. No distortion of lower symmetry was looked for, except any that an order of spins or orbitals brings, so the crystal may be unstable against one.", "The hull is built from a list of measured and predicted phases of these elements, in the same method. Most of those were relaxed by a learned potential and then loosely by DFT, which in a few left the potential's cell as it was.", "In our tests the cohesive energies of 22 transition metals missed by 0.4 eV per atom on average, and a compound carries its elements' errors in proportion.", "The states at the Fermi level are averaged over about 0.1 eV.", "A label such as Mg1 counts that element's sites, in the structure's order.", "The formation energy is relative to hcp Sc (ferromagnetic in r²SCAN, unlike the real metal; the moments lower that metal by about 40 meV per Sc atom) and hcp Mg."], "caution": "Some of these results are doubtful; see the notes after them.", "values": {"formation_energy_eV_per_atom": -0.015, "energy_above_hull_meV_per_atom": 20, "cohesive_energy_eV_per_atom": 2.5, "band_gap_eV": 0.0, "states_at_fermi_level_per_eV_per_atom": 0.77, "unenhanced_sommerfeld_coefficient_mJ_per_K2_per_mol_of_atoms": 1.82, "density_g_per_cm3": 2.23, "volume_Å3_per_atom": 23.22, "magnetic_order": "antiferromagnetic", "kind_of_order_is_decided_in_this_method": true, "net_moment_μB_per_formula_unit": 0.0, "dimensions_of_bonding": 3, "is_polar": false, "nearest_neighbours_Å": {"Sc–Mg": 3.17, "Mg–Mg": 3.18}, "neighbours": {"Sc": "10 Mg (2 at 3.17, 4 at 3.19 and 4 at 3.22 Å) and 2 Sc at 3.23 Å [cuboctahedron]", "Mg1": "4 Sc (2 at 3.17 and 2 at 3.22 Å) and 8 Mg (2 at 3.18, 4 at 3.19 and 2 at 3.23 Å) [cuboctahedron]", "Mg2": "6 Mg (2 at 3.18, 2 at 3.20 and 2 at 3.23 Å) and 6 Sc (4 at 3.19 and 2 at 3.22 Å) [cuboctahedron]"}, "lowest_mixture_of_other_formulas": [{"formula": "ScMg3", "space_group": "P6_3/mmc", "share_of_atoms": 0.667, "formation_energy_eV_per_atom": -0.033, "structure_is_from": "the Materials Project"}, {"formula": "ScMg", "space_group": "Pm-3m", "share_of_atoms": 0.333, "formation_energy_eV_per_atom": -0.039, "structure_is_from": "the Materials Project"}], "energy_above_that_mixture_meV_per_atom": 20}, "structure": {"origin_choice": 2, "cell": {"a": 4.515, "c": 27.33}, "sites": [["Sc", "8e", 0, 0.25, 0.2922], ["Mg", "8e", 0, 0.25, 0.1263], ["Mg", "8e", 0, 0.25, 0.7916]], "relaxed_in": "r²SCAN", "before_relaxation": {"source": "a calculated one from the Alexandria database", "space_group": "I4_1/amd", "origin_choice": 2, "cell": {"a": 4.574, "c": 26.642}, "sites": [["Sc", "8e", 0, 0.25, 0.2924], ["Mg", "8e", 0, 0.25, 0.1264], ["Mg", "8e", 0, 0.25, 0.7911]]}}, "notes_on_the_results": {"notes": ["Another structure of this formula, one built by analogy in space group I4/mmm, lies 14 meV per atom below the crystal. That structure has a formation energy of −0.029 eV per atom and 23.0 Å³ per atom, and is listed with 3 atoms in its primitive cell. On its own mesh of k-points, that structure's gap is zero in r²SCAN.", "DFT often gives a metal weak moments that the real one lacks, so this one's may not be real.", "In its magnetic order, a distortion strains the crystal by up to 0.4% and shifts atoms by up to 0.02 Å, which is averaged out in the structure that is given."]}, "run_times": {"relaxation_and_ground_state": ["The learned potential PET-MAD, first guess at the structure, which DFT may not use (12 atoms): 14 s on 4 vCPUs (AMD EPYC).", "r²SCAN single point, 11 runs (12 atoms): from 11 s (144 k-points, light settings) to 2.1 min (144 k-points, spin-polarised, light settings) on 4 vCPUs (Intel Xeon), summing to 7.3 min.", "r²SCAN single point, 4 runs (24 atoms, spin-polarised): from 22 s (72 k-points, light settings) to 84 s (200 k-points) on 16 vCPUs (Intel Xeon), summing to 3.1 min.", "r²SCAN relaxation, 5 runs: from 11 s (12 atoms, 128 k-points, 6 steps) to 67 s (24 atoms, 64 k-points, spin-polarised, 5 steps) on 16 vCPUs (Intel Xeon), summing to 1.9 min.", "r²SCAN single point with band energies (24 atoms, 200 k-points, bands at 160 k-points, spin-polarised): 1.8 min on 16 vCPUs (Intel Xeon).", "Together these used 2.3 vCPU-hours."]}}